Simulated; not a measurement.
{"formula": "PbZrO3", "space_group": "Imma", "property": "Seebeck coefficient against doping and temperature", "of": {"carriers": "holes"}, "method": {"name": "Boltzmann equation at a constant relaxation time, on HSE06's bands with spin–orbit coupling, as our own script fitted them to its levels and r²SCAN's", "program": "The DFT code and BoltzTraP2 26.3.1", "known_error": "In our only tests with gaps over 1 eV in r²SCAN, on three oxides and TiCoSb, whose gaps reach 2.2 eV, it fell short of all 14 measured coefficients, typically by a third."}, "notes": ["BoltzTraP2 interpolated the bands from 201 k-points that symmetry leaves distinct, and misses further points near the edges by about 1 meV.", "Each mass is that of one parabolic band with as many holes and the same conductivity or Seebeck coefficient.", "The values without an axis are for grains of all orientations side by side.", "While one sign of carrier conducts, the coefficient depends on how the relaxation time changes with energy, and not on its length. The second set of values has scattering in proportion to the density of states, which in doped crystals missed measurements by more, nearly always falling short, and sometimes had the wrong sign.", "Doping only moves the Fermi level in the static crystal's bands, which is crude at 10²¹ per cm³. Phonon drag and polarons are left out, and whether the crystal can be so doped or so heated isn't calculated.", "The remaining notes are on the crystal's structure and ground state.", "The gap in r²SCAN is typically 20 to 30% too narrow, by our tests.", "With spin–orbit coupling a gap in r²SCAN is usually too narrow, so it needn't be nearer the real one than the gap without."], "caution": "The crystal's structure or ground state is in some doubt; see the notes after the results.", "structure": {"cell": {"a": 5.857, "b": 8.196, "c": 5.897}, "sites": [["Pb", "4e", 0, 0.25, 0.481], ["Zr", "4a", 0, 0, 0], ["O", "4e", 0, 0.25, 0.9249], ["O", "8g", 0.25, 0.0455, 0.25]], "relaxed_in": "r²SCAN", "starting_structure": "a calculated one from the Open Quantum Materials Database"}, "values": {"net_doping_per_cm3": [1e+18, 1e+19, 1e+20, 1e+21], "seebeck_coefficient_microvolt_per_K": {"300 K": [515, 319, 144, 53], "600 K": [622, 425, 237, 95], "900 K": [688, 490, 296, 129]}, "seebeck_coefficient_with_scattering_by_density_of_states_microvolt_per_K": {"300 K": [459, 264, 95, 15], "600 K": [550, 352, 164, 31], "900 K": [607, 409, 216, 55]}, "seebeck_coefficient_by_axis_microvolt_per_K": {"a": {"300 K": [516, 320, 142, 47], "600 K": [616, 419, 229, 87], "900 K": [679, 481, 287, 121]}, "b": {"300 K": [521, 325, 150, 59], "600 K": [635, 438, 250, 106], "900 K": [702, 504, 310, 139]}, "c": {"300 K": [510, 314, 138, 52], "600 K": [616, 419, 231, 91], "900 K": [683, 485, 292, 127]}}, "conductivity_over_relaxation_time_1e18_per_ohm_m_s": {"300 K": [0.037, 0.37, 3.5, 29], "600 K": [0.034, 0.33, 3.2, 27], "900 K": [0.029, 0.29, 2.8, 24]}, "conductivity_over_relaxation_time_by_axis_1e18_per_ohm_m_s": {"a": {"300 K": [0.045, 0.45, 4.3, 32], "600 K": [0.04, 0.4, 3.8, 29], "900 K": [0.033, 0.33, 3.2, 25]}, "b": {"300 K": [0.032, 0.32, 3.1, 31], "600 K": [0.031, 0.31, 3.1, 29], "900 K": [0.029, 0.29, 2.9, 26]}, "c": {"300 K": [0.034, 0.34, 3.2, 25], "600 K": [0.03, 0.29, 2.8, 23], "900 K": [0.025, 0.25, 2.4, 20]}}, "fermi_level_below_the_valence_band_top_eV": {"300 K": [-0.09, -0.03, 0.05, 0.24], "600 K": [-0.24, -0.12, 0.01, 0.22], "900 K": [-0.42, -0.24, -0.06, 0.18]}, "conductivity_mass_in_electron_masses": {"300 K": [0.76, 0.76, 0.8, 0.96], "600 K": [0.84, 0.84, 0.87, 1.0], "900 K": [0.97, 0.97, 0.99, 1.2]}, "seebeck_mass_in_electron_masses": {"300 K": [1.2, 1.2, 1.2, 1.8], "600 K": [1.4, 1.4, 1.4, 1.7], "900 K": [1.5, 1.5, 1.5, 1.7]}, "highest_power_factor_over_relaxation_time_1e10_W_per_m_K2_s": {"300 K": 8.6, "600 K": 26, "900 K": 40}, "doping_at_that_power_factor_per_cm3": {"300 K": 7e+20, "600 K": 6e+20, "900 K": 7e+20}, "seebeck_coefficient_at_that_power_factor_microvolt_per_K": {"300 K": 64, "600 K": 121, "900 K": 151}, "with_a_coefficient_of_at_least_100_microvolt_per_K": {"highest_power_factor_over_relaxation_time_1e10_W_per_m_K2_s": {"300 K": 7.5}, "doping_at_that_power_factor_per_cm3": {"300 K": 2e+20}, "seebeck_coefficient_at_that_power_factor_microvolt_per_K": {"300 K": 101}}, "gap_of_these_bands_eV": 2.82}, "ground_state": {"method": "r²SCAN", "program": "dft", "energy_above_hull_meV_per_atom": 47, "magnetic_order": "none"}, "notes_on_the_results": {"notes": ["The bands are r²SCAN's, corrected by a fit to HSE06's own levels at 54 k-points. Near the edges the fit misses a point that is left out of it by about 2 meV, on average.", "The bands have a gap of 2.82 eV, against a gap of 2.25 eV in r²SCAN with spin–orbit coupling.", "Within 0.3 eV of their top, the valence bands have maxima at the zone-boundary point k = (0.5, 0, 0.5) (2 valleys) and at the zone-boundary point k = (0, 1, 0) (one valley, 0.15 eV lower). Here k is in the reciprocal axes of the conventional cell. Valleys with a barrier of under 15 meV between them count as one.", "The highest power factor is sought among the dopings of 10¹⁷ to 10²¹ per cm³ that give the coefficient the carriers' own sign, and leave the Fermi level within 0.5 eV of the gap. At 300 K its coefficient is under 100 μV/K in size, so the carriers' own conduction of heat would leave a poor thermoelectric.", "The remaining notes are on the crystal's structure and ground state.", "Another structure of this formula, a measured one (COD 2003071) in space group Pbam, lies 13 meV per atom below the crystal."]}, "run_times": {"this_property": ["r²SCAN+SOC single point with band energies, 4 runs (10 atoms, 4×4×4 k-mesh): from 9 s (bands at 20 k-points) to 22 s (bands at 131 k-points) on 16 vCPUs (AMD EPYC), summing to 52 s.", "r²SCAN+SOC single point with band energies (10 atoms, 4×4×4 k-mesh, bands at 8 k-points): 15 s on 4 vCPUs (AMD EPYC).", "Gaussian-process model of a hybrid's correction to the bands, 3 runs: 1 s each on 4 vCPUs (Intel Xeon), summing to 3 s.", "HSE06+SOC single point with band energies, 2 runs (10 atoms, 3×3×3 k-mesh, light settings): 45 s (bands at 20 k-points) and 68 s (bands at 26 k-points) on 16 vCPUs (AMD EPYC).", "BoltzTraP2, band interpolation and Boltzmann transport (10 atoms, 5 bands, 201 irreducible k-points): 5 s on 4 vCPUs (Intel Xeon).", "BoltzTraP2, band interpolation and search for valleys (10 atoms, 5 bands, 201 irreducible k-points): 2 s on 4 vCPUs (Intel Xeon).", "Together these used 46 vCPU-minutes."]}}